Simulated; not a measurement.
{"title": "Y dissolved in orthorhombic MoN", "series": ["Guests in orthorhombic MoN, on the Mo site", "Y in conducting nitrides, on a metal's site"], "method": "Plane-wave PAW DFT in our DFT code, in a neutral periodic cell of the ideal crystal, of fixed size, at 0 K, with no zero-point energy or spin–orbit coupling. The learned potential PET-OMat-S 1.0 proposed starting structures, and gives none of the values. r²SCAN relaxed them with quicker settings: a 2×2×2 k-mesh, a smearing of 0.2 eV, coarser grids, larger cores for a host's late metals, and plane waves that fade out around 390 eV. r²SCAN's energies are single points at those structures, on a 7×7×6 mesh (interpolated from a coarser one) with that cutoff at 510 eV and a search for lower electronic and magnetic states, and are extrapolated from a smearing of 0.1 eV to none. PBEsol, RPBE and optB86b-vdW gave single points on the coarse mesh, with spin only where r²SCAN has moments and with those structures stretched to each one's own lattice, and take r²SCAN's correction for the mesh.", "definitions": "A solution energy is that of putting one guest atom in the crystal, and is positive where that costs energy. The guest comes from hexagonal close-packed Y. A removed host atom goes to a reservoir at either of two limits. Each is where the host meets that pure element (body-centred cubic Mo; N₂ gas) or, if that comes first, where the other element's vacancies cost nothing. Each method has its own limits, which are named as in r²SCAN. These are outer bounds, which ignore antisites, the host's other compounds and any that the guest would form. A relaxation volume is by how much the defect would swell the crystal at a fixed shape (which the bulk modulus also assumes), from the cell's pressure. The strain energy is roughly what that swelling would take off the solution energy, and hasn't been taken off. A route's highest saddle includes the making of any vacancy, and so is its activation energy in equilibrium, along its easiest direction. Routes and sites that aren't listed aren't compared, and may be lower.", "known_errors": "These solution energies haven't been checked against measurements. In compounds, activation energies were on average 51% off the measured ones, and 9 of 10 were too high. That misses our mark for the values. In tests, a final mesh 1.6 times as dense moved 9 solution energies by 0.03 eV on average (0.9% of their size, and 0.06 eV at most). Cells of twice the size moved 15 solution energies by 0.05 eV on average (1.4% of their size, and 0.19 eV at most). VASP in our DFT code's place moved 9 solution energies by 0.01 eV on average (0.3% of their size, and 0.03 eV at most).", "doubts": ["Some of these results are doubtful; see the notes after them."], "host": {"name": "orthorhombic MoN", "structure": "MnP type, a distortion of the NiAs stacking, as a model of the hexagonal δ phase, which is unstable at 0 K in r²SCAN", "space_group": "Pnma (62)", "r²SCAN lattice constants, Å": [5.619, 2.854, 5.016], "r²SCAN bulk modulus, GPa": 355, "supercell": "96 sites, at least 10.24 Å from their images", "formation energy, eV per atom": {"r²SCAN": -0.51, "PBEsol": -0.61, "RPBE": -0.22, "optB86b-vdW": -0.59}, "r²SCAN mean Bader charges, e": {"Mo": 1.48, "N": -1.48}, "r²SCAN chemical potentials, in eV from the pure elements'": {"Mo-rich": {"Mo": 0.0, "N": -1.03}, "N-rich": {"Mo": -1.03, "N": 0.0}}}, "sites": {"on the Mo site": {"solution energy, eV": {"against pure Mo": {"r²SCAN": -0.86, "PBEsol": -0.86, "RPBE": -0.86, "optB86b-vdW": -0.98}, "Mo-rich": {"r²SCAN": -0.86, "PBEsol": -0.86, "RPBE": -0.86, "optB86b-vdW": -0.98}, "N-rich": {"r²SCAN": -1.88, "PBEsol": -1.93, "RPBE": -1.3, "optB86b-vdW": -2.06}}, "agreement": "r²SCAN, PBEsol, RPBE and optB86b-vdW put its value against pure Mo from -0.98 to -0.86 eV, a spread of 14% of r²SCAN's value.", "in r²SCAN": {"guest's nearest atoms' distances, Å": {"N": [2.25, 2.26, 2.29, 2.3, 2.31, 2.31], "Mo": [2.82, 2.84, 2.91, 2.91]}, "guest's Bader charge, e": 1.8, "guest's Bader volume, Å³": 10.9, "guest's moment, μB": 0.0, "relaxation volume, Å³": 7.0, "those distances in the perfect crystal, Å": {"N": [2.15, 2.18, 2.18, 2.18, 2.18, 2.22], "Mo": [2.65, 2.65]}, "guest's distance from the site, Å": 0.11, "largest move of a host atom, Å": 0.19, "strain energy of the fixed cell, eV": 0.06, "atoms around the guest (x y z from it, Å)": "N 1.39 -1.50 -0.94; N 1.45 1.50 -0.89; N -1.49 1.49 0.89; N -1.53 -1.49 0.86; N -1.40 0.02 -1.83; N 1.56 -0.01 1.71; Mo -2.82 0.05 -0.18; Mo 2.83 -0.06 -0.17; Mo 0.04 -1.54 2.48; Mo 0.04 1.54 2.47; Mo 0.04 -2.96 0.09; Mo 0.03 2.96 0.09; Mo 0.06 1.52 -2.69; Mo 0.05 -1.49 -2.72"}}}, "compared": {"Mo-rich": {"each route's highest saddle over the guest on its lowest site, or in a pair with a vacancy where that lies lower, eV": {"by Mo vacancies": {"r²SCAN": 3.42, "PBEsol": 3.82, "RPBE": 3.22, "optB86b-vdW": 3.72}}, "such a pair's depth under the lowest site, with its vacancy paid for and with no clusters, eV": {"on Mo sites": {"r²SCAN": -0.01, "PBEsol": -0.38, "RPBE": 0.3, "optB86b-vdW": -0.33}}}, "N-rich": {"each route's highest saddle over the guest on its lowest site, or in a pair with a vacancy where that lies lower, eV": {"by Mo vacancies": {"r²SCAN": 3.4, "PBEsol": 3.45, "RPBE": 3.22, "optB86b-vdW": 3.39}}, "such a pair's depth under the lowest site, with its vacancy paid for and with no clusters, eV": {"on Mo sites": {"r²SCAN": 1.01, "PBEsol": 0.69, "RPBE": 0.74, "optB86b-vdW": 0.74}}}}, "notes_on_the_results": {"doubts": ["With the quicker settings the perfect supercell distorts by itself, and gains 0.07 eV. Its defects may distort it differently, so their energies are uncertain by about that much.", "The route by Mo vacancies has doubts, which its own record lists."]}, "run_times": ["r²SCAN relaxation of the perfect supercell, in our DFT code (96 atoms): 48 s on 16 vCPUs (AMD EPYC).", "r²SCAN single points at the full cutoff, on the fine mesh with a search for lower electronic states, and on the coarse mesh, in our DFT code (96 atoms): 607 s on 16 vCPUs (AMD EPYC).", "single points in PBEsol, RPBE, optB86b-vdW, in our DFT code (96 atoms): 63 s on 8 vCPUs (AMD EPYC).", "relaxations of a reference crystal or molecule in each functional, in our DFT code, 8 runs (1 to 8 atoms): 6 to 66 s each on 8 vCPUs (AMD EPYC).", "a search for single sites' forms with the learned potential PET-OMat-S 1.0, which only proposes structures (96 atoms): 52 s on 4 vCPUs (AMD EPYC).", "r²SCAN relaxations of one site, in our DFT code (96 atoms): 107 s on 8 vCPUs (AMD EPYC 9755).", "r²SCAN single points at the full cutoff, on the fine mesh with a search for lower electronic states, and on the coarse mesh, in our DFT code (96 atoms): 30 s on one H100.", "single points in PBEsol, RPBE, optB86b-vdW, in our DFT code (96 atoms): 14 s on one H100."]}